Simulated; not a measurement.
{"formula": "Li3Y2ScSe6", "space_group": "C2/m", "property": "orbital make-up of the electronic states", "method": {"name": "r²SCAN, with Löwdin's projections of the states", "program": "our DFT code", "known_error": "In our tests on 61 crystals, our DFT code and VASP agreed within 0.05 eV on a centre and 1 point on a share nine times in ten, but another choice of orbitals often changes a share by 10 to 60% of itself, and typically moves a centre by 0.1 eV, or by 0.3 for an early metal's d and 0.7 for a metal's p."}, "notes": ["Our DFT code projects the states on free atoms' orbitals, made orthogonal by Löwdin's method, and our own script averages over energy, so counts and shares are approximate.", "A shell's centre is the mean energy of the middle 80% of its filled states, over all its element's atoms, and its marks are the means around their 10% and 90% points. Its count includes its share of the bonds, so a formally empty shell has one too.", "Energies are from the valence-band top, and states are counted down to −17 eV. A shell may have gaps between its marks, so its centre is a mean and needn't be a level. Weight in a distant band can pull a mark far out, and the centre too.", "The shares of the highest filled and the lowest empty state are means over any states that are degenerate with them. Those within 0.3 eV can differ, since a flatter band nearby can outweigh that state.", "The rest of the states lies in shells that aren't named, such as most elements' outer s, or in no orbital, as between the atoms. Most metals' empty p shells aren't projected on, so their neighbours' counts and shares take in part of that weight.", "The d shells of Y and Sc are wide enough to take in part of the neighbours' states, so their weight in the filled states can be too high.", "These states are calculated without spin–orbit coupling, which would split Se 4p.", "The remaining notes are on the crystal's structure and ground state.", "The gap in r²SCAN is typically 20 to 30% too narrow, by our tests."], "structure": {"cell": {"a": 6.926, "b": 11.997, "c": 6.859, "beta": 109.61}, "sites": [["Li", "2a", 0, 0, 0], ["Li", "4g", 0, 0.3369, 0], ["Y", "4h", 0, 0.167, 0.5], ["Sc", "2d", 0, 0.5, 0.5], ["Se", "4i", 0.2609, 0, 0.7463], ["Se", "8j", 0.2433, 0.3395, 0.7487]], "relaxed_in": "r²SCAN", "starting_structure": "a calculated one from the Alexandria database"}, "values": {"filled_shells": {"Y 4d": {"electrons_per_atom": 1.8, "centre_eV": null, "lower_mark_eV": null, "upper_mark_eV": -1.2}, "Sc 3d": {"electrons_per_atom": 1.6, "centre_eV": null, "lower_mark_eV": null, "upper_mark_eV": -1.1}, "Se 4p": {"electrons_per_atom": 4.9, "centre_eV": -1.94, "lower_mark_eV": -3.3, "upper_mark_eV": -0.7}}, "shares_within_0.3_eV_of_the_valence_band_top_percent": {"Se 4p": 96, "Y 4d": 2, "Sc 3d": 1, "the rest": 2}, "shares_within_0.3_eV_of_the_conduction_band_bottom_percent": {"Y 4d": 43, "Sc 3d": 42, "Se 4p": 8, "the rest": 7}, "shares_of_the_highest_filled_state_percent": {"Se 4p": 98, "the rest": 2}, "shares_of_the_lowest_empty_state_percent": {"Y 4d": 46, "Sc 3d": 40, "Se 4p": 6, "the rest": 8}}, "ground_state": {"method": "r²SCAN", "program": "our DFT code", "energy_above_hull_meV_per_atom": 6, "magnetic_order": "none"}, "notes_on_the_results": {"notes": ["Part of Y 4d lies far down, among the s bands, which pull its lower mark down to −11.0 eV, and can pull its centre too, which comes out at −3.02 eV, so neither is given as a value.", "Part of Sc 3d lies far down, among the s bands, which pull its lower mark down to −7.6 eV, and can pull its centre too, which comes out at −2.13 eV, so neither is given as a value."]}, "run_times": {"this_property": ["Our DFT code, r²SCAN single point with density of states (12 atoms, 100 k-points, 900-point k-mesh for the density of states): 47 s on 16 vCPUs (Intel Xeon)."]}}